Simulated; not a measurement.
{"formula": "CaPbCr2O8", "space_group": "P-3m1", "property": "refractive index and optical absorption", "method": {"name": "r²SCAN by independent particles, moved to HSE06's gap, without excitons, local fields, phonons or spin–orbit coupling", "program": "dft", "known_error": "In our tests on 54 crystals with direct gaps over 1.2 eV, it missed the refractive index measured below the gap by 3% on average, while Abbe numbers were about a quarter too high, and absorption near the edge was often only half the measured."}, "notes": ["If p, d or f levels of Pb form a band edge, spin–orbit coupling mixes them, which can brighten a weak or forbidden transition, though not one that parity forbids, and can shrink the spread between polarisations.", "The chromate ion also absorbs light below this gap, by an excitation within the ion, so the gap is no edge of absorption. The onsets and the Abbe number are then too high, and the index too low.", "The onsets share the error of HSE06's gap. We have no test on chromates, and in our tests on 35 oxides of other early transition metals with wide gaps, HSE06 lay 1.0 eV above the measured edge of absorption on average.", "The remaining notes are on the crystal's structure and ground state.", "In a chromate or an alkali metal's vanadate, the gap in r²SCAN can be too wide, as four were by 15 to 23% in our tests.", "With spin–orbit coupling a gap in r²SCAN is usually too narrow, so it needn't be nearer the real one than the gap without."], "caution": "Some of these results are doubtful; see the notes after them.", "values": {"refractive_index_at_long_wavelengths": 2.04, "electronic_permittivity": 4.14, "refractive_index_at_589_nm": 2.12, "refractive_index_at_589_nm_by_polarisation": {"across c": 2.14, "along c": 2.08}, "birefringence_at_long_wavelengths": 0.029, "birefringence_at_589_nm": 0.06, "abbe_number": 15, "onset_of_direct_absorption_at_1_per_μm_eV": 3.86, "onset_above_band_gap_eV": 0.29, "onset_of_direct_absorption_at_10_per_μm_eV": 4.02, "direct_absorption_at_589_nm_per_μm": 0, "efficiency_of_an_ideal_solar_cell_0.5_μm_thick_by_direct_absorption_percent": 0.1}, "structure": {"cell": {"a": 5.631, "c": 7.167}, "sites": [["Ca", "1a", 0, 0, 0], ["Pb", "1b", 0, 0, 0.5], ["Cr", "2d", "1/3", "2/3", 0.2973], ["O", "2d", "1/3", "2/3", 0.521], ["O", "6i", 0.1725, 0.8275, 0.2242]], "relaxed_in": "r²SCAN", "starting_structure": "a calculated one from the Alexandria database"}, "ground_state": {"method": "r²SCAN", "program": "dft", "energy_above_hull_meV_per_atom": 55, "magnetic_order": "none"}, "notes_on_the_results": {"notes": ["Every transition is moved up by 1.07 eV, which makes the least direct gap 3.84 eV, as in HSE06. The band gap in HSE06 is 3.57 eV, and without phonons nothing is absorbed between the two.", "The transition across r²SCAN's least direct gap, at A, is forbidden or nearly so: its Kane energy 2|p|²/m is under 0.01 eV. The first transition at that point whose mean Kane energy is 1 eV or more lies 0.20 eV higher.", "Some polarisation reaches 1 per μm at 3.85 eV, and at 4.09 eV all of them do, a spread of 0.25 eV. By axis, it is first reached at 3.85 eV across c and 4.09 eV along c.", "Up to 11 eV, the mean ε₂, smoothed by 0.1 eV, has peaks of 5.2 at 4.5 eV, 5.0 at 6.3 eV, 7.9 at 8.2 eV and 5.2 at 9.5 eV.", "Spin–orbit coupling, which is left out, narrows the least direct gap by 0.17 eV, and may move the onsets by as much."]}, "run_times": {"this_property": ["HSE06 single point with band energies (12 atoms, 4×4×4 k-mesh, bands at 3 k-points): 25 s on 16 vCPUs (Intel Xeon).", "r²SCAN single point with independent-particle optics (12 atoms, 100 k-points, 106 bands, k·p interpolation between the k-points): 43 s on 4 vCPUs (Intel Xeon).", "r²SCAN single point with independent-particle optics (12 atoms, 100 k-points, 1 k-point for the optics, 36 empty bands): 18 s on 4 vCPUs (Intel Xeon).", "Together these used 11 vCPU-minutes."]}}